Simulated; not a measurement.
{"formula": "Ba3Np2N6", "space_group": "I4/mmm", "property": "orbital make-up of the electronic states", "method": {"name": "r²SCAN, with Löwdin's projections of the states", "program": "our DFT code", "known_error": "In our tests on 61 crystals, our DFT code and VASP agreed within 0.05 eV on a centre and 1 point on a share nine times in ten, but another choice of orbitals often changes a share by 10 to 60% of itself, and typically moves a centre by 0.1 eV, or by 0.3 for an early metal's d and 0.7 for a metal's p."}, "notes": ["Our DFT code projects the states on free atoms' orbitals, made orthogonal by Löwdin's method, and our own script averages over energy, so counts and shares are approximate.", "A shell's centre is the mean energy of the middle 80% of its filled states, over all its element's atoms, and its marks are the means around their 10% and 90% points. Its count includes its share of the bonds, so a formally empty shell has one too.", "What a shell has below the lowest energy that is counted, as in the 2s bands of N, O and F, is left out, so its count can be short.", "Energies are from the Fermi level, and states are counted down to −12 eV, or −17 for Ba 5p. A shell may have gaps between its marks, so its centre is a mean and needn't be a level. Weight in a distant band can pull a mark far out, and the centre too.", "In reality the 5f states of Np are much changed by spin–orbit coupling and by correlation, which are left out, so their figures are only a rough guide.", "Densities of states are of both spins, and are converged to about 5%, except beside narrow peaks and in dips. Those at the Fermi level are averaged over about 0.1 eV, so beside a steep edge they take in its tail.", "The rest of the states lies in shells that aren't named, such as most elements' outer s, or in no orbital, as between the atoms. Most metals' empty p shells aren't projected on, so their neighbours' counts and shares take in part of that weight.", "The empty d shell of Ba is projected on for the shares, and not for the counts.", "The d shells of Ba and Np are wide enough to take in part of the neighbours' states, so their weight in the filled states and at the Fermi level can be too high.", "These states are calculated without spin–orbit coupling, which would split Ba 5p.", "The remaining notes are on the crystal's structure and ground state.", "A partly filled 5f shell has several states in r²SCAN, and a calculation can end in one that is up to 0.1 eV per atom above the lowest, with another gap and another ranking of the magnetic orders. In our tests, r²SCAN's volumes for metals with moments on uranium, plutonium or americium ran from 6% too small to 15% too large.", "The ground state's moments on neptunium are the spins alone, without the orbital moments that spin–orbit coupling brings. The real moments on neptunium, and their order, may be quite different, and in many such metals they vanish.", "DFT can miss strong correlation in the 5f bands of neptunium, so the real states at the Fermi level may be quite different.", "r²SCAN can give a metal moments that are too large, or that the real one lacks, and can choose the wrong order."], "caution": "The crystal's structure or ground state is in some doubt; see the notes after the results.", "values": {"filled_shells": {"Ba 5p": {"electrons_per_atom": 5.9, "centre_eV": -12.1, "lower_mark_eV": -12.9, "upper_mark_eV": -10.6}, "Np 6d": {"electrons_per_atom": 2.2, "centre_eV": -3.02, "lower_mark_eV": -8.5, "upper_mark_eV": -1.2}, "Np 5f": {"electrons_per_atom": 3.9, "centre_eV": -1.24, "lower_mark_eV": -2.7, "upper_mark_eV": -0.3}, "N 2p": {"electrons_per_atom": 3.9, "centre_eV": -1.89, "lower_mark_eV": -3.3, "upper_mark_eV": -0.5}}, "states_at_the_fermi_level_per_eV_per_atom": 0.4, "mean_states_per_eV_per_atom_in_ranges_from_the_fermi_level": {"−1.5 to 0 eV": 0.92, "−0.3 to 0 eV": 0.78, "0 to 0.3 eV": 0.22, "0 to 1.5 eV": 0.22}, "shares_at_the_fermi_level_percent": {"N 2p": 58, "Np 5f": 24, "Np 6d": 5, "Ba 5d": 4, "the rest": 9}, "states_at_the_fermi_level_per_eV_per_atom_of_its_element": {"Ba 5d": 0.063, "Np 6d": 0.1, "Np 5f": 0.53, "N 2p": 0.42}}, "structure": {"cell": {"a": 4.309, "c": 22.146}, "sites": [["Ba", "2a", 0, 0, 0], ["Ba", "4e", 0, 0, 0.1862], ["Np", "4e", 0, 0, 0.403], ["N", "4e", 0, 0, 0.3136], ["N", "8g", 0, 0.5, 0.0896]], "relaxed_in": "r²SCAN", "starting_structure": "a calculated one from the Alexandria database"}, "ground_state": {"method": "r²SCAN", "program": "our DFT code", "energy_above_hull_meV_per_atom": 65, "magnetic_order": "ferrimagnetic"}, "notes_on_the_results": {"notes": ["Within 1.5 eV of the Fermi level the density of states, per eV and atom and averaged over about 0.1 eV, is highest (1.41) at −0.35 eV. It stays above half of that from −1.23 to −0.12 eV. Within 1.5 eV of the Fermi level it is lowest (0.040) at +0.60 eV.", "The remaining notes are on the crystal's structure and ground state.", "In its magnetic order, a distortion shifts atoms by up to 0.02 Å, which is averaged out in the structure that is given."]}, "run_times": {"this_property": ["Our DFT code, r²SCAN single point with density of states, 4 runs (22 atoms, 11×11×11 k-mesh for the density of states, spin-polarised): from 6.2 min (6×6×6 k-mesh) to 9.1 min (9×9×9 k-mesh) on 16 vCPUs (Intel Xeon), summing to 31 min.", "Of these, the runs added for the analysis of the shells (methods run: r²SCAN) used 4.1 vCPU-hours.", "Of these, the runs added for the analysis of the Fermi level (methods run: r²SCAN) used 4.1 vCPU-hours.", "A calculation may also rest on runs that weren't added for it."]}}